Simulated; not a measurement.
{"formula": "Y2InAlC", "space_group": "P4/mmm", "property": "relaxed structure and formation energy", "method": {"name": "r²SCAN", "program": "dft", "known_error": "On alloys and other crystals with few anions or none in our tests, it missed measured formation enthalpies by 0.05 eV per atom and volumes by 1.5% on average. Its competing phases and elements may have used any of our builds. Put on one zero, their energies agreed within 0.13 meV per atom in nine of ten, but about one magnetic run in fifty ended in another state."}, "notes": ["A learned potential took the relaxation's first steps, and DFT finished it. No distortion of lower symmetry was looked for, except any that an order of spins or orbitals brings, so the crystal may be unstable against one.", "The hull is built from a list of measured and predicted phases of these elements, in the same method. Most of those were relaxed by a learned potential and then loosely by DFT, which in a few left the potential's cell as it was.", "In our tests the cohesive energies of 22 transition metals missed by 0.4 eV per atom on average, and a compound carries its elements' errors in proportion.", "The states at the Fermi level are averaged over about 0.1 eV.", "Our list of phases has no other structure of this formula, so none was compared."], "values": {"formation_energy_eV_per_atom": -0.534, "energy_above_hull_meV_per_atom": 60, "cohesive_energy_eV_per_atom": 4.9, "band_gap_eV": 0.0, "states_at_fermi_level_per_eV_per_atom": 0.22, "unenhanced_sommerfeld_coefficient_mJ_per_K2_per_mol_of_atoms": 0.51, "density_g_per_cm3": 5.42, "volume_Å3_per_atom": 20.3, "magnetic_order": "none", "dimensions_of_bonding": 3, "is_polar": false, "nearest_neighbours_Å": {"Al–C": 1.98, "Y–C": 2.53, "Y–In": 3.21}, "neighbours": {"Y": "2 C at 2.53 Å (180° apart), 4 In at 3.21 Å, 4 Al at 3.21 Å and 4 Y at 3.58 Å", "In": "8 Y at 3.21 Å", "Al": "2 C at 1.98 Å (180° apart) and 8 Y at 3.21 Å", "C": "2 Al at 1.98 Å (180° apart) and 4 Y at 2.53 Å [CAl₂Y₄ octahedron]"}, "shortest_distances_of_other_pairs_Å": {"In–Al": 3.58, "In–In": 3.97, "Al–Al": 3.97}, "lowest_mixture_of_other_formulas": [{"formula": "Y3InC", "space_group": "Pm-3m", "share_of_atoms": 0.416, "formation_energy_eV_per_atom": -0.691, "structure_is_from": "the Materials Project"}, {"formula": "YAl3C3", "space_group": "P6_3mc", "share_of_atoms": 0.273, "formation_energy_eV_per_atom": -0.433, "structure_is_from": "the Materials Project"}, {"formula": "Y3In5", "space_group": "Pnma", "share_of_atoms": 0.187, "formation_energy_eV_per_atom": -0.621, "structure_is_from": "the Materials Project"}, {"formula": "YAl2", "space_group": "Fd-3m", "share_of_atoms": 0.125, "formation_energy_eV_per_atom": -0.581, "structure_is_from": "the Materials Project"}], "energy_above_that_mixture_meV_per_atom": 60}, "structure": {"cell": {"a": 5.058, "c": 3.968}, "sites": [["Y", "2e", 0, 0.5, 0.5], ["In", "1a", 0, 0, 0], ["Al", "1c", 0.5, 0.5, 0], ["C", "1d", 0.5, 0.5, 0.5]], "relaxed_in": "r²SCAN", "before_relaxation": {"source": "a calculated one from the Alexandria database", "space_group": "P4/mmm", "cell": {"a": 5.06, "c": 4.003}, "sites": [["Y", "2e", 0, 0.5, 0.5], ["In", "1a", 0, 0, 0], ["Al", "1c", 0.5, 0.5, 0], ["C", "1d", 0.5, 0.5, 0.5]]}}, "notes_on_the_results": {"notes": ["The formation energy is relative to hcp Y (ferromagnetic in r²SCAN, unlike the real metal; the moments lower that metal by about 40 meV per Y atom), tetragonal In, fcc Al and graphite.", "No lower state came from starting with parallel spins.", "Its electrons could fill whole bands, but these overlap the next by at least 1.07 eV."]}, "run_times": {"relaxation_and_ground_state": ["The learned potential PET-MAD, first guess at the structure, which DFT may not use (5 atoms): 11 s on 4 vCPUs (Intel Xeon).", "r²SCAN single point, 5 runs (5 atoms): from 5 s (300 k-points, light settings) to 10 s (882 k-points) on 4 vCPUs (AMD EPYC), summing to 38 s.", "r²SCAN relaxation, 2 runs (5 atoms, 5 steps): 14 s (360 k-points) and 15 s (882 k-points) on 4 vCPUs (AMD EPYC).", "r²SCAN single point with band energies, 3 runs (5 atoms, 432 k-points): from 7 s (bands at 14 k-points) to 12 s (bands at 213 k-points) on 4 vCPUs (AMD EPYC), summing to 26 s.", "r²SCAN single point with band energies (5 atoms, 432 k-points, bands at 615 k-points): 8 s on 16 vCPUs (AMD EPYC).", "Together these used 9.1 vCPU-minutes."]}}